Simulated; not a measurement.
{"formula": "MnNi5Zn6", "space_group": "Immm", "property": "magnetic moments under pressure", "method": {"name": "r²SCAN, from cells of slightly less and more volume with the shape and atoms relaxed, at 0 K", "program": "dft", "known_error": "In our tests of r²SCAN on three strongly magnetic metals, the net moment's fall with pressure was within 12% of the measured one in two of them, but three times too small in YFe₂, and in 29 crystals whose d ln m/d ln V was 1 or more, another meta-GGA found no magnetic order in half, and typically differed by a factor of two in the rest."}, "notes": ["The remaining notes are on the crystal's structure and ground state.", "r²SCAN can give a metal moments that are too large, or that the real one lacks, and can choose the wrong order."], "values": {"log_moment_slope_with_log_volume": 0.64, "hydrostatic_bulk_modulus_GPa": 152}, "structure": {"cell": {"a": 3.815, "b": 6.612, "c": 11.384}, "sites": [["Mn", "2a", 0, 0, 0], ["Ni", "2d", 0.5, 0, 0.5], ["Ni", "4i", 0, 0, 0.328], ["Ni", "4j", 0.5, 0, 0.1581], ["Zn", "4h", 0, 0.2312, 0.5], ["Zn", "8l", 0, 0.2608, 0.171]], "relaxed_in": "r²SCAN", "starting_structure": "a calculated one from the Alexandria database"}, "ground_state": {"method": "r²SCAN", "program": "dft", "energy_above_hull_meV_per_atom": 20, "magnetic_order": "ferromagnetic"}, "notes_on_the_results": {"notes": ["With 2% less and more volume (steps of 0.02 in ln V), and the shape and atoms relaxed, in the same magnetic order, the pressure changes by +3.19 and −2.90 GPa, which is a bulk modulus of 152 GPa. Each 1% of volume changes a by 0.30%, b by 0.42% and c by 0.28%.", "The integral of the spin density's size, which is 0.40 μB per atom, changes by −1.29% when squeezed and by +1.26% when stretched, so d ln m/d ln V is 0.64. The net moment changes by −0.053 and +0.051 μB per formula unit."]}, "run_times": {"this_property": ["r²SCAN relaxation in a fixed cell, 8 runs (12 atoms, 648 k-points, spin-polarised): from 21 s (1 step) to 1.7 min (3 steps) on 16 vCPUs, summing to 6.1 min."]}}